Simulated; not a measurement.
{"material": "amorphous SiO₂/largely crystalline HfO₂ with an oxide layer of 75% Ta and 25% Pm", "family": "dipole layers between amorphous silica and largely crystalline hafnia", "design": {"dopant": "Pm", "codopant": "Ta", "share": 75}, "added_cations_1e14_per_cm2": {"Pm": 1.81, "Ta": 5.44}, "method": "Learned potentials made this structure. NEP89 quenched the two films, and PET-MAD relaxed them, and then, with every mass set to 25 u, melted the middle of the stack at 5000 K, held it at 3200 K for 4.5 ps, cooled it to 1400 K in 9 ps and then to 100 K, and relaxed it. r²SCAN in our DFT code at 500 eV (PAW, Γ point, dipole correction) then relaxed it for up to 12 steps, towards 0.12 eV/Å. Atoms tagged 0 stayed where the potentials put them, and those tagged 2 moved as one body. The undoped stacks' and crystalline oxides' values were calculated beforehand in our DFT code, with the same PAW files. A threshold shift is the vacuum step of a blank, which is the same stack with a layer of HfO₂, less this stack's. The learned potential is poor for open 4f shells, so it melted La in place of Pm, and only the DFT relaxation tells the two apart. There Pm is trivalent, with its 4f electrons held in the core, so their levels are left out of the gap.", "check_against_measurements": "This method missed its check: for six elements, differences between mean shifts were 0.32 V off, where 0.25 was allowed and predicting no change gives 0.44. That supports a large change's direction, and not its size. The other quantities are unchecked. No measured shift was compared for Pm.", "limits": "There is no silicon channel, gate metal or fixed charge, and the layer was put at the interface by hand. The potentials have no explicit long-range electrostatics. PET-MAD's energies favour large dipoles more than r²SCAN's do, so it probably exaggerates differences between layers. The slab's free faces can set its gap. The melt's height is fixed by an assumed volume for each oxide, which the added thickness mostly repeats.", "note": "This is one small glass. Its step scatters from glass to glass by 0.6 to 1.2 V, depending on the layer, so only the mean of many is a prediction. A state's shares are as our DFT code divides it among the atoms, and another division would give other shares.", "caution": "Some of these results are doubtful; see the notes after them.", "zero_of_the_shifts": "The blank only adds HfO₂ to HfO₂, which should shift nothing, yet its vacuum step lies 0.26 ± 0.05 V from that of the stack with no layer, for an unknown cause. So the zero of these shifts is unsure by about that much, and those from the blank were mostly more negative than the measured ones. This layer's mean shift is negative from the blank and positive from the stack with no layer, so the calculation doesn't show which way it moves a threshold.", "threshold_shift_of_all_cells_V": {"mean": -0.23, "standard_error": 0.068, "cells": 128, "mean_from_the_stack_with_no_layer": 0.035}, "r2SCAN": {"vacuum_step_hafnia_less_silica_eV": -1.027, "slab_gap_eV": 3.798, "highest_filled_state_shares": {"Si": 0.0, "O": 0.96, "Hf": 0.04, "Ta": 0.0, "Pm": 0.0}, "lowest_empty_state_shares": {"Si": 0.01, "O": 0.38, "Hf": 0.02, "Ta": 0.59, "Pm": 0.01}, "threshold_shift_V": -0.499, "largest_force_left_eV_per_angstrom": 0.102, "dopants": {"Pm": {"effective_coordination_number": 4.46, "oxygen_bond_angstrom": 2.336, "share_of_its_oxygens_on_Si": 0.1, "share_of_its_oxygens_on_Hf": 0.6}, "Ta": {"effective_coordination_number": 5.01, "oxygen_bond_angstrom": 1.933, "share_of_its_oxygens_on_Si": 0.48, "share_of_its_oxygens_on_Hf": 0.24}}, "Si_O_Si_bridges": 40, "oxygens_on_one_Si": 16, "O_O_bonds": 0}, "structure_from_the_learned_potentials": {"cell_angstrom": [10.5, 10.5, 30.0], "elements": "Si Si O O Si O Si O Si Si O O O O O O Si O O Si O O Si O O O O O Si O O O O Si O O Si Si O O Si O Si Si O O Si Si O O O O O O Si O O O O O O O Si O O Si O Si Si O O Si O O O Hf Hf O Hf Hf O Hf Hf O O O O O O Hf O O O O O O O O O Hf Hf O O O Hf Hf O O O Hf O O O O Hf O Hf O O Hf Hf O Hf Hf Hf Hf O O O O O Hf O Hf O O O O O Hf O O O Hf O O O O O O O Ta O Ta Ta O O O Pm O Ta Pm Ta O O Ta O O O O", "tags": "10101111000111100010000110110000000110011110001110101001110001100001000111221222111212212211122122212112111212222121112212112121112222112121112211111111111111111111111111", "positions_angstrom": [[2.536, 2.998, 14.003], [3.743, 7.962, 6.354], [8.97, 9.225, 15.548], [6.683, 7.696, 8.25], [10.475, 5.231, 10.806], [1.22, 7.907, 9.655], [7.97, 10.045, 11.018], [2.74, 5.655, 9.438], [7.82, 4.75, 7.408], [2.595, 2.684, 7.684], [5.491, 1.182, 6.521], [1.816, 8.474, 16.713], [7.913, 6.856, 15.188], [4.876, 8.518, 12.514], [6.504, 9.774, 10.286], [7.615, 5.301, 8.926], [2.109, 6.927, 8.664], [10.08, 1.79, 8.52], [5.859, 6.756, 10.596], [6.416, 6.373, 9.134], [4.412, 10.348, 8.483], [3.906, 3.559, 8.003], [4.159, 0.345, 6.946], [3.21, 10.367, 17.934], [8.007, 9.896, 12.684], [9.396, 4.462, 7.244], [3.503, 2.612, 12.748], [5.616, 0.446, 13.227], [6.806, 7.455, 6.638], [1.114, 6.364, 7.532], [6.284, 1.548, 9.017], [2.072, 2.208, 9.12], [2.573, 7.153, 5.502], [4.028, 4.717, 9.124], [5.128, 5.672, 8.471], [0.341, 4.156, 9.654], [10.074, 7.991, 9.742], [6.64, 1.864, 7.452], [7.368, 5.939, 6.382], [4.56, 1.2, 10.815], [1.24, 6.985, 16.374], [6.111, 2.805, 12.332], [10.224, 2.93, 12.454], [9.496, 8.738, 6.71], [3.752, 9.564, 6.054], [1.523, 3.654, 7.01], [5.144, 9.52, 13.81], [0.54, 2.522, 9.617], [4.41, 3.911, 10.525], [0.493, 5.216, 5.314], [9.621, 4.396, 11.942], [6.892, 3.44, 7.175], [2.393, 2.111, 15.319], [9.544, 8.254, 8.271], [1.056, 6.641, 5.94], [9.653, 6.521, 10.283], [9.262, 9.167, 10.554], [0.222, 2.069, 11.146], [3.296, 7.754, 7.919], [2.926, 1.389, 6.793], [8.011, 1.134, 7.054], [7.974, 1.165, 11.138], [4.635, 2.657, 11.578], [10.473, 7.84, 5.757], [5.292, 7.533, 6.022], [9.605, 1.288, 7.026], [10.063, 10.273, 6.644], [5.404, 0.389, 9.691], [0.107, 3.94, 6.306], [7.954, 8.522, 6.168], [10.096, 2.412, 5.918], [5.758, 7.193, 12.139], [3.367, 9.439, 20.653], [5.946, 0.54, 19.163], [2.006, 4.028, 22.868], [8.726, 0.527, 24.25], [7.234, 2.28, 19.264], [4.725, 7.533, 22.675], [3.479, 0.529, 24.26], [6.14, 2.279, 23.15], [6.408, 8.864, 14.579], [1.951, 9.244, 19.241], [3.75, 8.792, 16.733], [9.977, 4.031, 22.664], [0.592, 2.253, 21.059], [9.976, 0.53, 22.668], [4.775, 2.283, 24.626], [5.854, 9.263, 21.032], [4.725, 0.533, 22.672], [0.893, 5.779, 23.15], [0.732, 0.346, 18.942], [5.932, 4.02, 19.097], [7.321, 2.122, 17.2], [9.974, 7.53, 22.665], [2.006, 7.531, 22.87], [8.696, 5.816, 20.683], [10.024, 2.282, 24.624], [7.584, 9.28, 24.674], [7.583, 5.775, 24.679], [7.214, 9.366, 19.433], [6.14, 9.279, 23.152], [5.905, 2.281, 21.055], [8.648, 7.777, 18.864], [2.333, 2.28, 24.686], [9.826, 7.578, 20.586], [9.921, 0.578, 20.515], [3.524, 2.303, 20.004], [2.334, 9.28, 24.685], [0.685, 9.288, 21.013], [3.478, 7.53, 24.262], [7.255, 0.529, 22.858], [4.725, 4.037, 22.674], [2.005, 0.53, 22.872], [0.843, 4.008, 18.974], [0.893, 2.279, 23.154], [5.851, 5.788, 21.032], [7.194, 5.691, 19.386], [3.458, 5.589, 20.256], [10.025, 9.276, 24.624], [8.729, 7.526, 24.251], [9.932, 3.93, 20.48], [7.582, 2.277, 24.673], [4.524, 0.63, 20.55], [4.596, 7.567, 20.466], [0.892, 9.279, 23.153], [1.798, 5.762, 19.183], [7.256, 4.029, 22.86], [3.448, 7.766, 18.735], [1.952, 5.804, 17.182], [3.081, 4.481, 14.514], [7.252, 7.527, 22.866], [3.478, 4.029, 24.261], [10.024, 5.777, 24.621], [8.728, 4.027, 24.249], [0.673, 5.751, 20.994], [0.8, 7.532, 19.163], [4.775, 5.78, 24.636], [9.824, 7.453, 13.29], [2.332, 5.78, 24.681], [4.588, 3.919, 20.582], [8.642, 2.248, 20.697], [1.051, 3.302, 13.33], [4.777, 9.282, 24.631], [6.138, 5.777, 23.158], [10.151, 7.015, 16.704], [8.483, 3.999, 18.869], [8.511, 0.511, 18.826], [3.99, 9.606, 14.938], [9.955, 1.397, 16.549], [9.819, 4.885, 14.694], [1.143, 5.763, 11.825], [4.616, 5.525, 14.799], [5.082, 6.017, 13.05], [8.15, 8.303, 13.958], [8.39, 7.691, 16.891], [4.408, 6.96, 15.958], [6.118, 7.548, 19.191], [7.303, 7.334, 12.534], [1.654, 1.89, 17.477], [7.582, 1.085, 14.902], [8.32, 0.586, 16.575], [8.12, 4.179, 16.131], [0.319, 5.941, 13.594], [5.94, 4.446, 15.372], [9.021, 2.314, 13.297], [7.284, 1.422, 12.974], [7.461, 6.05, 17.396], [8.661, 9.341, 20.832], [7.301, 9.322, 17.301], [1.528, 6.739, 14.78]]}, "structure_after_r2SCAN": {"cell_angstrom": [10.5, 10.5, 30.0], "elements": "Si Si O O Si O Si O Si Si O O O O O O Si O O Si O O Si O O O O O Si O O O O Si O O Si Si O O Si O Si Si O O Si Si O O O O O O Si O O O O O O O Si O O Si O Si Si O O Si O O O Hf Hf O Hf Hf O Hf Hf O O O O O O Hf O O O O O O O O O Hf Hf O O O Hf Hf O O O Hf O O O O Hf O Hf O O Hf Hf O Hf Hf Hf Hf O O O O O Hf O Hf O O O O O Hf O O O Hf O O O O O O O Ta O Ta Ta O O O Pm O Ta Pm Ta O O Ta O O O O", "tags": "10101111000111100010000110110000000110011110001110101001110001100001000111221222111212212211122122212112111212222121112212112121112222112121112211111111111111111111111111", "positions_angstrom": [[2.601, 2.961, 13.983], [3.743, 7.962, 6.354], [9.127, 9.149, 15.456], [6.683, 7.696, 8.25], [10.495, 5.228, 10.789], [1.233, 7.916, 9.646], [8.003, 10.046, 11.0], [2.735, 5.646, 9.426], [7.82, 4.75, 7.408], [2.595, 2.684, 7.684], [5.491, 1.182, 6.521], [2.01, 8.351, 16.616], [7.957, 6.82, 15.125], [4.944, 8.468, 12.499], [6.538, 9.77, 10.268], [7.615, 5.301, 8.926], [2.109, 6.927, 8.664], [10.08, 1.79, 8.52], [5.853, 6.74, 10.585], [6.416, 6.373, 9.134], [4.412, 10.348, 8.483], [3.906, 3.559, 8.003], [4.159, 0.345, 6.946], [3.339, 10.296, 17.851], [8.069, 9.888, 12.661], [9.396, 4.462, 7.244], [3.505, 2.568, 12.692], [5.69, 0.407, 13.202], [6.806, 7.455, 6.638], [1.114, 6.364, 7.532], [6.284, 1.548, 9.017], [2.072, 2.208, 9.12], [2.573, 7.153, 5.502], [4.028, 4.717, 9.124], [5.128, 5.672, 8.471], [0.308, 4.141, 9.636], [10.091, 7.989, 9.736], [6.64, 1.864, 7.452], [7.368, 5.939, 6.382], [4.583, 1.178, 10.81], [1.408, 6.879, 16.281], [6.135, 2.783, 12.328], [10.278, 2.924, 12.457], [9.496, 8.738, 6.71], [3.752, 9.564, 6.054], [1.523, 3.654, 7.01], [5.244, 9.469, 13.78], [0.544, 2.519, 9.614], [4.433, 3.899, 10.514], [0.493, 5.216, 5.314], [9.664, 4.394, 11.957], [6.892, 3.44, 7.175], [2.43, 2.029, 15.252], [9.544, 8.254, 8.271], [1.056, 6.641, 5.94], [9.669, 6.514, 10.267], [9.302, 9.176, 10.545], [0.275, 2.066, 11.153], [3.296, 7.754, 7.919], [2.926, 1.389, 6.793], [8.011, 1.134, 7.054], [8.011, 1.163, 11.127], [4.67, 2.639, 11.559], [10.473, 7.84, 5.757], [5.292, 7.533, 6.022], [9.605, 1.288, 7.026], [10.063, 10.273, 6.644], [5.42, 0.373, 9.686], [0.107, 3.94, 6.306], [7.954, 8.522, 6.168], [10.096, 2.412, 5.918], [5.837, 7.156, 12.131], [3.576, 9.327, 20.567], [6.143, 0.416, 19.062], [2.226, 3.899, 22.777], [8.945, 0.398, 24.159], [7.434, 2.163, 19.182], [4.944, 7.403, 22.583], [3.698, 0.4, 24.168], [6.359, 2.149, 23.058], [6.519, 8.816, 14.532], [2.135, 9.124, 19.179], [3.927, 8.704, 16.677], [10.196, 3.902, 22.572], [0.801, 2.12, 20.967], [10.195, 0.401, 22.576], [4.994, 2.153, 24.535], [6.065, 9.142, 20.938], [4.944, 0.404, 22.58], [1.112, 5.65, 23.058], [0.904, 0.212, 18.877], [6.154, 3.898, 19.005], [7.547, 2.041, 17.128], [10.193, 7.401, 22.573], [2.225, 7.402, 22.778], [8.915, 5.689, 20.612], [10.243, 2.152, 24.533], [7.803, 9.151, 24.582], [7.802, 5.646, 24.587], [7.417, 9.24, 19.36], [6.359, 9.15, 23.06], [6.124, 2.156, 20.96], [8.823, 7.639, 18.791], [2.552, 2.15, 24.594], [10.032, 7.45, 20.495], [10.116, 0.454, 20.438], [3.745, 2.191, 19.929], [2.553, 9.15, 24.593], [0.895, 9.152, 20.926], [3.697, 7.4, 24.17], [7.474, 0.4, 22.767], [4.944, 3.907, 22.583], [2.224, 0.4, 22.78], [1.082, 3.828, 18.868], [1.112, 2.15, 23.062], [6.07, 5.665, 20.94], [7.418, 5.571, 19.317], [3.685, 5.464, 20.122], [10.244, 9.146, 24.533], [8.948, 7.396, 24.159], [10.162, 3.789, 20.382], [7.801, 2.147, 24.582], [4.734, 0.514, 20.464], [4.803, 7.443, 20.367], [1.111, 9.149, 23.061], [1.997, 5.61, 19.088], [7.475, 3.9, 22.768], [3.644, 7.675, 18.649], [2.097, 5.69, 17.093], [3.242, 4.389, 14.513], [7.471, 7.398, 22.775], [3.697, 3.9, 24.169], [10.243, 5.647, 24.53], [8.947, 3.897, 24.158], [0.896, 5.598, 20.885], [1.001, 7.393, 19.074], [4.994, 5.651, 24.544], [9.897, 7.315, 13.283], [2.551, 5.65, 24.589], [4.807, 3.798, 20.493], [8.848, 2.126, 20.606], [1.108, 3.372, 13.325], [4.996, 9.152, 24.539], [6.357, 5.648, 23.066], [10.32, 6.956, 16.596], [8.704, 3.882, 18.778], [8.698, 0.386, 18.736], [4.092, 9.55, 14.902], [10.169, 1.209, 16.5], [9.854, 4.809, 14.727], [1.189, 5.731, 11.768], [4.79, 5.417, 14.788], [5.238, 5.952, 13.053], [8.266, 8.258, 13.887], [8.556, 7.577, 16.802], [4.573, 6.865, 15.921], [6.312, 7.425, 19.092], [7.399, 7.332, 12.442], [1.801, 1.706, 17.407], [7.692, 0.996, 14.871], [8.508, 0.461, 16.519], [8.217, 4.066, 16.14], [0.388, 5.786, 13.573], [6.108, 4.321, 15.355], [9.096, 2.287, 13.299], [7.338, 1.4, 12.976], [7.674, 5.91, 17.325], [8.869, 9.212, 20.754], [7.487, 9.215, 17.225], [1.655, 6.6, 14.689]]}, "notes_on_the_results": {"known_limit": "Where our DFT code holds a lanthanide's 4f shell in the core, it uses pslibrary's PAW files with an added f projector. That projector was set by agreement with VASP, so a repeat in VASP isn't wholly independent. "}, "run_times": ["melt and quench of 2 cells with the learned potential PET-MAD, 64 runs (170 atoms): 2,063 to 6,745 s each on 4 vCPUs (AMD EPYC, Intel Xeon).", "r²SCAN relaxation in our DFT code, 128 runs (170 atoms): 132 to 729 s each on 16 vCPUs (AMD EPYC, Intel Xeon).", "HSE06 single point in our DFT code, 4 runs (170 atoms): 686 to 1,830 s each on 16 vCPUs (AMD EPYC, Intel Xeon)."]}